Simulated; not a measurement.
{"formula": "TaPtTe5", "space_group": "Cmcm", "property": "electric field gradients and quadrupole couplings", "method": {"name": "r²SCAN+rVV10", "program": "dft", "known_error": "These runs use's own PAW data, which differ from the ground state's."}, "notes": ["The gradients are for atoms at rest. Vzz is the tensor's principal value of largest size. A coupling is the size of eQVzz/h, for the isotope's tabulated quadrupole moment Q (Stone, IAEA, INDC(NDS)-0833, 2021). A site's number counts its element's sites in the structure's order.", "Spin–orbit coupling is left out, which can move the gradients at and beside Pt, Ta and Te. In our tests it moved some heavy elements' by next to nothing, and Bi's in Bi₂Se₃ by over half.", "We haven't compared a gradient at Pt with measurement, so the known error doesn't cover it."], "caution": "Some of these results are doubtful; see the notes after them.", "structure": {"cell": {"a": 3.746, "b": 13.607, "c": 15.502}, "sites": [["Pt", "4a", 0, 0, 0], ["Ta", "4c", 0, 0.4898, 0.25], ["Te", "4c", 0, 0.8334, 0.25], ["Te", "8f", 0, 0.0999, 0.1483], ["Te", "8f", 0, 0.3918, 0.0806]], "relaxed_in": "r²SCAN+rVV10", "starting_structure": "a calculated one from the Materials Project"}, "values": {"sites": {"Pt": {"Vzz_1e21_V_per_m2": -5.11, "asymmetry": 0.23, "Vzz_axis": "at 40° to its shortest bond (to Te)"}, "Ta": {"Vzz_1e21_V_per_m2": -10.3, "asymmetry": 0.27, "isotope": "181Ta", "quadrupole_coupling_size_MHz": 789, "highest_NQR_line_MHz": 168}, "Te1": {"Vzz_1e21_V_per_m2": -20.1, "asymmetry": 0.44}, "Te2": {"Vzz_1e21_V_per_m2": 23.9, "asymmetry": 0.36}, "Te3": {"Vzz_1e21_V_per_m2": -32.0, "asymmetry": 0.01}}}, "ground_state": {"method": "r²SCAN+rVV10", "program": "dft", "energy_above_hull_meV_per_atom": 0, "magnetic_order": "none"}, "notes_on_the_results": {"notes": ["At Pt, a coarser mesh of k-points changes the gradient by 15%.", "By Löwdin's projections in the DFT code, Pt's d orbitals hold 8.95 electrons, and dxy + dx²−y² − (dxz + dyz)/2 − dz² is +0.04, with z along the axis of Vzz. These counts move charge from anions to cations, so they compare only between sites with like neighbours, and to about 0.03 electron. A positive imbalance makes Vzz more positive, but uneven p orbitals, which aren't counted, often outweigh it.", "The gradient at Pt is what is left of large parts that cancel.", "At Ta, Te1, Te2 and Te3, a coarser mesh of k-points may change the gradient by up to a quarter, or by 0.04 × 10²¹ V/m² where it is small."]}, "run_times": {"this_property": ["r²SCAN+rVV10 single point with electric field gradients (14 atoms, 576 k-points): 2.6 min on 4 vCPUs (Intel Xeon).", "r²SCAN+rVV10 single point with electric field gradients on a coarser k-mesh as a check (14 atoms, 324 k-points): 3.3 min on 4 vCPUs (Intel Xeon).", "r²SCAN+rVV10 single point (14 atoms, 324 k-points): 29 s on 16 vCPUs (AMD EPYC).", "Together these used 31 vCPU-minutes."]}}